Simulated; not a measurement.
{"formula": "La4GeSiSe2", "space_group": "Imma", "property": "optical response and colour of a metal", "method": {"name": "r²SCAN+rVV10", "program": "dft", "known_error": "In our tests on 21 metals, its reflectance near 633 nm missed the measured one by 4 percentage points in the median, but by 19 to 28 in copper, TiN and AuAl₂, and in an earlier test by 38 in VN."}, "notes": ["The spectrum is that of independent particles, without local fields or spin–orbit coupling. The free electrons' damping isn't calculated, but taken as 0.1 eV. The transitions between bands are smeared by 0.1 eV, and their lifetimes, which would smooth peaks and dips, are left out.", "A reflectance is a flat surface's at normal incidence, and the colour is that of its mirror reflection in daylight. They and ε are means over polarisations. The film is free-standing and has that mean ε, and the sunlight is AM1.5G. The sphere is far smaller than the wavelength, and a value for a range is a mean over photon energy.", "r²SCAN+rVV10 misplaces the f levels of La, so the transitions from or to them are unreliable."], "caution": "Some of these results are doubtful; see the notes after them.", "values": {"unscreened_plasma_energy_of_free_electrons_eV": null, "polarisation_of_plasmon_and_onset": "none, as they are those of the mean ε", "lowest_plasmon_eV": null, "interband_onset_eV": null, "reflectance_percent": {"450 nm": 33, "550 nm": 30, "633 nm": 31, "650 nm": 32}, "permittivity_at_633_nm": {"ε1": 5.2, "ε2": 7.7}, "interband_ε2": {"0.5 eV": 23, "0.75 eV": 16, "1 eV": 14, "1.25 eV": 12, "1.5 eV": 12, "2 eV": 7.6, "3 eV": 7.9, "5 eV": 7.6}, "colour_CIELAB": {"L*": 62, "a*": 1, "b*": -3, "C*": 3}, "sunlight_absorbed_by_an_opaque_piece_percent": 64, "daylight_through_a_10_nm_film_percent": 48, "width_of_hyperbolic_range_eV": 0.0, "absorption_of_a_small_sphere_in_water_um2_per_um3": {"400 to 700 nm": 14, "700 to 1350 nm": 7.7}, "mean_interband_ε2_from_800_to_2500_nm": 15}, "structure": {"cell": {"a": 8.75, "b": 8.76, "c": 12.385}, "sites": [["La", "8h", 0, 0.007, 0.2469], ["La", "8i", 0.2436, 0.25, 0.0037], ["Ge", "4a", 0, 0, 0], ["Si", "4c", 0.25, 0.25, 0.25], ["Se", "4b", 0, 0, 0.5], ["Se", "4d", 0.25, 0.25, 0.75]], "relaxed_in": "r²SCAN+rVV10", "starting_structure": "a calculated one from the Alexandria database"}, "ground_state": {"method": "r²SCAN+rVV10", "program": "dft", "energy_above_hull_meV_per_atom": 43, "magnetic_order": "none"}, "notes_on_the_results": {"notes": ["In this method it is a semimetal, whose few free carriers depend on how the Fermi level is smeared. Their plasma energy comes out about 0.8 eV, which is too rough to count as a value, and the plasmon gets none either.", "The mean ε₂ of the transitions between bands is already over 1 at 0.3 eV, the lowest energy that is looked at, so no onset is given.", "The absorption of a small sphere of it in water has no strong, clear peak between 0.5 and 5 eV, but rises to 47 μm² per μm³ by 5 eV. The sphere's plasmon needs ε₁ near −3.5 and a small ε₂.", "From 6.20 eV to 6.28 eV, ε₁ is negative for one polarisation and positive for another. But to count as hyperbolic it has to be larger in size than ε₂ in both, and no such range is 0.05 eV wide. Within that stretch it comes nearest at 6.26 eV, where ε is 0.10 + 6.3i along a, −0.09 + 6.6i along b and −0.05 + 6.5i along c.", "The remaining notes are on the crystal's structure and ground state.", "The ground state's bands, in r²SCAN+rVV10, touch or overlap only slightly, and that functional can close a real gap."]}, "run_times": {"this_property": ["r²SCAN+rVV10 single point with independent-particle optics (16 atoms, 5×5×5 k-mesh, 319 bands, k·p interpolation between the k-points): 2.8 min on 16 vCPUs (Intel Xeon)."]}}